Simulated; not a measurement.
{"formula": "Zn2P2Se6", "space_group": "R-3", "property": "Seebeck coefficient against doping and temperature", "of": {"carriers": "holes"}, "method": {"name": "Boltzmann equation at a constant relaxation time, on HSE06's bands with spin–orbit coupling, as our own script fitted them to its levels and r²SCAN's", "program": "The DFT code and BoltzTraP2 26.3.1", "known_error": "In our only tests with gaps over 1 eV in r²SCAN, on three oxides and TiCoSb, whose gaps reach 2.2 eV, it fell short of all 14 measured coefficients, typically by a third."}, "notes": ["BoltzTraP2 interpolated the bands from 259 k-points that symmetry leaves distinct, and misses further points near the edges by about 1 meV.", "Each mass is that of one parabolic band with as many holes and the same conductivity or Seebeck coefficient.", "While one sign of carrier conducts, the coefficient depends on how the relaxation time changes with energy, and not on its length. The second set of values has scattering in proportion to the density of states, which in doped crystals missed measurements by more, nearly always falling short, and sometimes had the wrong sign.", "The highest power factor is sought among the dopings of 10¹⁷ to 10²¹ per cm³ that give the coefficient the carriers' own sign, and leave the Fermi level within 0.5 eV of the gap.", "Doping only moves the Fermi level in the static crystal's bands, which is crude at 10²¹ per cm³. Phonon drag and polarons are left out, and whether the crystal can be so doped or so heated isn't calculated.", "The remaining notes are on the crystal's structure and ground state.", "The gap in r²SCAN+rVV10 is typically 20 to 30% too narrow, by our tests."], "caution": "Some of these results are doubtful; see the notes after them.", "values": {"net_doping_per_cm3": [1e+18, 1e+19, 1e+20, 1e+21], "seebeck_coefficient_microvolt_per_K": {"300 K": [596, 398, 200, 45], "600 K": [662, 464, 267, 91], "900 K": [707, 509, 312, 126]}, "seebeck_coefficient_with_scattering_by_density_of_states_microvolt_per_K": {"300 K": [582, 384, 186, 2], "600 K": [632, 433, 234, 35], "900 K": [666, 467, 268, 71]}, "seebeck_coefficient_by_axis_microvolt_per_K": {"a": {"300 K": [596, 398, 200, 44], "600 K": [661, 463, 266, 88], "900 K": [704, 506, 309, 122]}, "c": {"300 K": [678, 480, 289, 176], "600 K": [859, 661, 462, 251], "900 K": [881, 682, 482, 265]}}, "conductivity_over_relaxation_time_1e18_per_ohm_m_s": {"300 K": [0.041, 0.41, 4.0, 30], "600 K": [0.034, 0.34, 3.3, 26], "900 K": [0.027, 0.27, 2.6, 21]}, "conductivity_over_relaxation_time_by_axis_1e18_per_ohm_m_s": {"a": {"300 K": [0.061, 0.61, 5.9, 44], "600 K": [0.051, 0.51, 5.0, 38], "900 K": [0.04, 0.4, 3.9, 30]}, "c": {"300 K": [0.00024, 0.0024, 0.027, 0.82], "600 K": [0.00066, 0.0067, 0.073, 1.4], "900 K": [0.0013, 0.013, 0.13, 1.8]}}, "fermi_level_below_the_valence_band_top_eV": {"300 K": [-0.13, -0.07, 0.0, 0.15], "600 K": [-0.3, -0.18, -0.05, 0.12], "900 K": [-0.49, -0.32, -0.13, 0.09]}, "conductivity_mass_in_electron_masses": {"300 K": [0.69, 0.7, 0.71, 0.95], "600 K": [0.82, 0.82, 0.84, 1.1], "900 K": [1.0, 1.0, 1.1, 1.4]}, "seebeck_mass_in_electron_masses": {"300 K": [2.2, 2.2, 2.1, 1.5], "600 K": [1.9, 1.8, 1.8, 1.6], "900 K": [1.7, 1.7, 1.7, 1.6]}, "highest_power_factor_over_relaxation_time_1e10_W_per_m_K2_s": {"300 K": 16, "600 K": 29, "900 K": 38}, "doping_at_that_power_factor_per_cm3": {"300 K": 1e+20, "600 K": 3e+20, "900 K": 5e+20}, "seebeck_coefficient_at_that_power_factor_microvolt_per_K": {"300 K": 172, "600 K": 175, "900 K": 181}, "gap_of_these_bands_eV": 2.22}, "structure": {"cell": {"a": 6.277, "c": 20.019}, "sites": [["Zn", "6c", 0, 0, 0.1675], ["P", "6c", 0, 0, 0.4445], ["Se", "18f", 0.0035, 0.3313, 0.917]], "relaxed_in": "r²SCAN+rVV10", "starting_structure": "a calculated one from the Open Quantum Materials Database"}, "ground_state": {"method": "r²SCAN+rVV10", "program": "dft", "energy_above_hull_meV_per_atom": 0, "magnetic_order": "none"}, "notes_on_the_results": {"notes": ["The bands are r²SCAN's, corrected by a fit to HSE06's own levels at 35 k-points. Near the edges the fit misses a point that is left out of it by about 2 meV, on average.", "The bands have a gap of 2.22 eV, against a gap of 1.70 eV in r²SCAN with spin–orbit coupling.", "Within 0.3 eV of their top, the valence bands have maxima at a point near k = (0.33, 0.33, 0.38) (2 valleys) and at Γ (one valley, 0.15 eV lower). Here k is in the reciprocal axes of the conventional cell. Valleys with a barrier of under 15 meV between them count as one.", "The values without an axis are for grains of all orientations side by side. It can conduct under 5% as well along c as it does at best, so the coefficient there is of little use.", "The remaining notes are on the crystal's structure and ground state.", "An estimate puts this formula's other structure higher. It rests on a stored DFT result in the DFT code's r²SCAN, shifted by a fit to the scale of the DFT code's r²SCAN+rVV10. Only the shift depends on a structure that a learned potential relaxed."]}, "run_times": {"this_property": ["r²SCAN single point, 2 runs (10 atoms): 6 s (50 k-points) and 11 s (196 k-points) on 4 vCPUs (AMD EPYC).", "r²SCAN single point with band energies, 4 runs (10 atoms, 50 k-points): from 6 s (bands at 15 k-points) to 14 s (bands at 64 k-points) on 4 vCPUs (AMD EPYC), summing to 37 s.", "r²SCAN+SOC single point with band energies, 7 runs (10 atoms, 50 k-points): from 6 s (bands at 5 k-points) to 35 s (bands at 71 k-points) on 16 vCPUs, summing to 98 s.", "Gaussian-process model of a hybrid's correction to the bands, 3 runs: 1 to 2 s each on 4 vCPUs (AMD EPYC), summing to 5 s.", "HSE06+SOC single point with band energies, 2 runs (10 atoms, 25 k-points, light settings): 95 s (bands at 12 k-points) and 1.7 min (bands at 18 k-points) on 16 vCPUs (AMD EPYC).", "BoltzTraP2, band interpolation and Boltzmann transport (10 atoms, 8 bands, 259 irreducible k-points): 7 s on 4 vCPUs (AMD EPYC).", "BoltzTraP2, band interpolation and search for valleys (10 atoms, 8 bands, 259 irreducible k-points): 4 s on 4 vCPUs (AMD EPYC).", "Together these used 83 vCPU-minutes."]}}